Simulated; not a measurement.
{"formula": "Sr3SbN", "space_group": "P6_3/mmc", "property": "Seebeck coefficient against doping and temperature", "of": {"carriers": "holes"}, "method": {"name": "Boltzmann equation at a constant relaxation time, on r²SCAN's bands with spin–orbit coupling and without rVV10", "program": "The DFT code and BoltzTraP2 26.3.1", "known_error": "In our only tests with gaps over 1 eV in r²SCAN, on three oxides and TiCoSb, whose gaps reach 2.2 eV, it fell short of all 14 measured coefficients, typically by a third."}, "notes": ["BoltzTraP2 interpolated the bands from 91 k-points that symmetry leaves distinct, and misses further points near the edges by about 2 meV.", "Each mass is that of one parabolic band with as many holes and the same conductivity or Seebeck coefficient.", "The values without an axis are for grains of all orientations side by side.", "While one sign of carrier conducts, the coefficient depends on how the relaxation time changes with energy, and not on its length. The second set of values has scattering in proportion to the density of states, which in doped crystals missed measurements by more, nearly always falling short, and sometimes had the wrong sign.", "Doping only moves the Fermi level in the static crystal's bands, which is crude at 10²¹ per cm³. Phonon drag and polarons are left out, and whether the crystal can be so doped or so heated isn't calculated.", "The remaining notes are on the crystal's structure and ground state.", "Without spin–orbit coupling, a narrow gap in r²SCAN+rVV10 of a compound of Sb, Te, Hg or Tl can be too wide as well as too narrow."], "caution": "Some of these results are doubtful; see the notes after them.", "structure": {"cell": {"a": 7.191, "c": 6.295}, "sites": [["Sr", "6h", 0.8439, 0.6878, 0.25], ["Sb", "2c", "1/3", "2/3", 0.25], ["N", "2a", 0, 0, 0]], "relaxed_in": "r²SCAN+rVV10", "starting_structure": "a calculated one from the Alexandria database"}, "values": {"net_doping_per_cm3": [1e+18, 1e+19, 1e+20, 1e+21], "seebeck_coefficient_microvolt_per_K": {"300 K": [339, 160, 55, 33], "600 K": [447, 257, 111, 58], "900 K": [523, 331, 167, 80]}, "seebeck_coefficient_with_scattering_by_density_of_states_microvolt_per_K": {"300 K": [274, 101, 8, -28], "600 K": [369, 179, 32, -23], "900 K": [432, 238, 68, -16]}, "seebeck_coefficient_by_axis_microvolt_per_K": {"a": {"300 K": [339, 160, 52, 5], "600 K": [443, 252, 102, 23], "900 K": [510, 318, 149, 49]}, "c": {"300 K": [339, 160, 57, 41], "600 K": [449, 259, 116, 69], "900 K": [529, 337, 175, 89]}}, "conductivity_over_relaxation_time_1e18_per_ohm_m_s": {"300 K": [0.1, 0.94, 6.3, 26], "600 K": [0.079, 0.76, 5.7, 25], "900 K": [0.061, 0.59, 4.8, 24]}, "conductivity_over_relaxation_time_by_axis_1e18_per_ohm_m_s": {"a": {"300 K": [0.052, 0.48, 3.2, 9.4], "600 K": [0.04, 0.38, 2.8, 8.6], "900 K": [0.03, 0.29, 2.2, 8.1]}, "c": {"300 K": [0.2, 1.9, 13, 60], "600 K": [0.16, 1.5, 12, 58], "900 K": [0.12, 1.2, 9.9, 55]}}, "undoped_seebeck_coefficient_microvolt_per_K": {"600 K": 168, "900 K": 64}, "undoped_seebeck_coefficient_with_scattering_by_density_of_states_microvolt_per_K": {"600 K": 809, "900 K": 523}, "undoped_seebeck_coefficient_by_axis_microvolt_per_K": {"a": {"600 K": -73, "900 K": -98}, "c": {"600 K": 333, "900 K": 167}}, "undoped_conductivity_over_relaxation_time_1e18_per_ohm_m_s": {"600 K": 4.6e-05, "900 K": 0.0039}, "undoped_conductivity_over_relaxation_time_by_axis_1e18_per_ohm_m_s": {"a": {"600 K": 2.8e-05, "900 K": 0.0023}, "c": {"600 K": 8.1e-05, "900 K": 0.0072}}, "undoped_carriers_of_each_sign_per_cm3": {"600 K": 340000000000000.0, "900 K": 3.7e+16}, "fermi_level_below_the_valence_band_top_eV": {"300 K": [-0.04, 0.04, 0.19, 0.46], "600 K": [-0.14, -0.01, 0.17, 0.45], "900 K": [-0.28, -0.09, 0.12, 0.42]}, "conductivity_mass_in_electron_masses": {"300 K": [0.28, 0.3, 0.44, 1.1], "600 K": [0.35, 0.37, 0.5, 1.1], "900 K": [0.46, 0.48, 0.59, 1.2]}, "seebeck_mass_in_electron_masses": {"300 K": [0.3, 0.31, 0.4, 1.1], "600 K": [0.35, 0.36, 0.44, 0.99], "900 K": [0.43, 0.43, 0.51, 0.93]}, "highest_power_factor_over_relaxation_time_1e10_W_per_m_K2_s": {"300 K": 2.8, "600 K": 8.5, "900 K": 16}, "doping_at_that_power_factor_per_cm3": {"300 K": 1e+21, "600 K": 9e+20, "900 K": 7e+20}, "seebeck_coefficient_at_that_power_factor_microvolt_per_K": {"300 K": 33, "600 K": 60, "900 K": 91}, "with_a_coefficient_of_at_least_100_microvolt_per_K": {"highest_power_factor_over_relaxation_time_1e10_W_per_m_K2_s": {"300 K": 2.4, "600 K": 7.0, "900 K": 15}, "doping_at_that_power_factor_per_cm3": {"300 K": 1e+19, "600 K": 8e+19, "900 K": 5e+20}, "seebeck_coefficient_at_that_power_factor_microvolt_per_K": {"300 K": 136, "600 K": 120, "900 K": 100}}, "gap_of_these_bands_eV": 1.19}, "ground_state": {"method": "r²SCAN+rVV10", "program": "dft", "energy_above_hull_meV_per_atom": 28, "magnetic_order": "none"}, "notes_on_the_results": {"notes": ["The bands have a gap of 1.19 eV, against a gap of 1.22 eV without spin–orbit coupling.", "Within 0.3 eV of their top, the valence bands have maxima at Γ (one valley).", "The undoped values hang on the gap, and the coefficient above all on the assumption that electrons and holes have the same relaxation time. At 600 and 900 K they hold only for a perfect crystal, since a real one's defects can outnumber so few carriers. At 600 K the coefficient can be tens of μV/K off, since the sums count no state over 18 kT from the Fermi level. At 300 K the gap is too wide for the sums to give them.", "The highest power factor is sought among the dopings of 10¹⁷ to 10²¹ per cm³ that give the coefficient the carriers' own sign, and leave the Fermi level within 0.5 eV of the gap. At 300 K it is still rising at one of those limits. At 300, 600 and 900 K its coefficient is under 100 μV/K in size, so the carriers' own conduction of heat would leave a poor thermoelectric.", "The remaining notes are on the crystal's structure and ground state.", "The crystal lies 28 meV per atom above another structure of this formula, one from the Materials Project in space group Pm-3m."]}, "run_times": {"this_property": ["r²SCAN single point, 2 runs (10 atoms): 8 s (4×4×4 k-mesh) and 13 s (162 k-points) on 4 vCPUs (AMD EPYC).", "r²SCAN single point with band energies, 2 runs (10 atoms, 4×4×4 k-mesh): 9 s (bands at 8 k-points) and 15 s (bands at 40 k-points) on 4 vCPUs (AMD EPYC).", "r²SCAN+SOC single point with band energies, 4 runs (10 atoms, 4×4×4 k-mesh): from 10 s (bands at 10 k-points) to 24 s (bands at 24 k-points) on 16 vCPUs (Intel Xeon), summing to 65 s.", "BoltzTraP2, band interpolation and Boltzmann transport (10 atoms, 10 bands, 91 irreducible k-points): 8 s on 4 vCPUs (AMD EPYC).", "BoltzTraP2, band interpolation and search for valleys (10 atoms, 10 bands, 91 irreducible k-points): 6 s on 4 vCPUs (AMD EPYC).", "Together these used 21 vCPU-minutes."]}}